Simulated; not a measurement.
{"formula": "Cs2AgNp3S8", "space_group": "P1", "property": "electric field gradients and quadrupole couplings", "method": {"name": "r²SCAN+rVV10", "program": "dft", "known_error": "In our tests on 74 crystals, none a known magnet or with a U, 83 quadrupole couplings lay typically 10% from the measured ones, but small ones can be far off, and in four salts with nearly degenerate d orbitals Fe's Mössbauer splittings were mostly 1.6 to 3 times too large."}, "notes": ["The gradients are for atoms at rest. Vzz is the tensor's principal value of largest size. A coupling is the size of eQVzz/h, for the isotope's tabulated quadrupole moment Q (Stone, IAEA, INDC(NDS)-0833, 2021). A site's number counts its element's sites in the structure's order.", "Spin–orbit coupling is left out, which can move the gradients at and beside Np. In our tests it moved some heavy elements' by next to nothing, and Bi's in Bi₂Se₃ by over half.", "The gradients are those of the magnetic state, whose order, uneven filling of the orbitals or slight distortion can give a site a gradient or an asymmetry that the structure's symmetry forbids. Where it makes a site's atoms differ, the largest is given. An NQR line leaves out the hyperfine field of that order, which would split it.", "The remaining notes are on the crystal's structure and ground state.", "A partly filled 5f shell has several states in r²SCAN, and a calculation can end in one that is up to 0.1 eV per atom above the lowest, with another gap and another ranking of the magnetic orders. An order of the 5f electrons can distort a crystal far more here than it really does: in our tests it strained a cubic one by 3.5%.", "The ground state's moments on neptunium are the spins alone, without the orbital moments that spin–orbit coupling brings. The real moments on neptunium, and their order, may be quite different, or they may vanish.", "r²SCAN puts the filled 5f levels of neptunium too high and the empty ones too low, so the real gap may be much wider than r²SCAN's.", "r²SCAN+rVV10 can choose the wrong magnetic order, or give one to a crystal that really has none."], "caution": "Some of these results are doubtful; see the notes after them.", "structure": {"cell": {"a": 7.867, "b": 7.933, "c": 8.473, "alpha": 102.9, "beta": 91.32, "gamma": 118.75}, "sites": [["Cs", "1a", 0, 0, 0], ["Cs", "1a", 0.3343, 0.6759, 0.0115], ["Ag", "1a", 0.4736, 0.9148, 0.5204], ["Np", "1a", 0.4178, 0.3434, 0.5028], ["Np", "1a", 0.9125, 0.838, 0.4931], ["Np", "1a", 0.9142, 0.3439, 0.5006], ["S", "1a", 0.0998, 0.7174, 0.6675], ["S", "1a", 0.112, 0.2303, 0.6781], ["S", "1a", 0.1957, 0.4246, 0.3264], ["S", "1a", 0.2235, 0.9575, 0.3341], ["S", "1a", 0.612, 0.7319, 0.6661], ["S", "1a", 0.649, 0.2831, 0.6928], ["S", "1a", 0.7143, 0.4491, 0.32], ["S", "1a", 0.7391, 0.9713, 0.3183]], "relaxed_in": "r²SCAN+rVV10", "starting_structure": "a calculated one from the Alexandria database"}, "values": {"sites": {"Cs1": {"Vzz_1e21_V_per_m2": -11.1, "asymmetry": 0.02, "isotope": "133Cs", "quadrupole_coupling_size_MHz": 0.922, "highest_NQR_line_MHz": 0.197}, "Cs2": {"Vzz_1e21_V_per_m2": -9.87, "asymmetry": 0.16, "isotope": "133Cs", "quadrupole_coupling_size_MHz": 0.818, "highest_NQR_line_MHz": 0.175}, "Ag": {"Vzz_1e21_V_per_m2": -3.34, "asymmetry": 0.75}, "Np1": {"Vzz_1e21_V_per_m2": null}, "Np2": {"Vzz_1e21_V_per_m2": null}, "Np3": {"Vzz_1e21_V_per_m2": null}, "S1": {"Vzz_1e21_V_per_m2": 2.09, "asymmetry": 0.5, "Vzz_axis": "at 44° to its shortest bond (to Np)", "isotope": "33S", "quadrupole_coupling_size_MHz": 3.51, "highest_NQR_line_MHz": 1.83}, "S2": {"Vzz_1e21_V_per_m2": -0.96, "asymmetry": 0.73, "Vzz_axis": "at 78° to its shortest bond (to Np)", "isotope": "33S", "quadrupole_coupling_size_MHz": 1.61, "highest_NQR_line_MHz": 0.875}, "S3": {"Vzz_1e21_V_per_m2": 1.23, "asymmetry": 0.83, "Vzz_axis": "at 21° to its shortest bond (to Np)", "isotope": "33S", "quadrupole_coupling_size_MHz": 2.06, "highest_NQR_line_MHz": 1.14}, "S4": {"Vzz_1e21_V_per_m2": 3.19, "asymmetry": 0.08, "Vzz_axis": "towards a neighbouring Ag", "isotope": "33S", "quadrupole_coupling_size_MHz": 5.35, "highest_NQR_line_MHz": 2.68}, "S5": {"Vzz_1e21_V_per_m2": 3.01, "asymmetry": 0.15, "Vzz_axis": "towards a neighbouring Ag", "isotope": "33S", "quadrupole_coupling_size_MHz": 5.06, "highest_NQR_line_MHz": 2.54}, "S6": {"Vzz_1e21_V_per_m2": 3.42, "asymmetry": 0.65, "Vzz_axis": "towards a neighbouring Ag", "isotope": "33S", "quadrupole_coupling_size_MHz": 5.75, "highest_NQR_line_MHz": 3.07}, "S7": {"Vzz_1e21_V_per_m2": 1.46, "asymmetry": 0.39, "Vzz_axis": "at 23° to its shortest bond (to Np)", "isotope": "33S", "quadrupole_coupling_size_MHz": 2.45, "highest_NQR_line_MHz": 1.25}, "S8": {"Vzz_1e21_V_per_m2": 2.28, "asymmetry": 0.82, "Vzz_axis": "towards a neighbouring Ag", "isotope": "33S", "quadrupole_coupling_size_MHz": 3.83, "highest_NQR_line_MHz": 2.12}}}, "ground_state": {"method": "r²SCAN+rVV10", "program": "dft", "energy_above_hull_meV_per_atom": 100, "magnetic_order": "ferromagnetic", "kind_of_order_is_decided_in_this_method": false}, "notes_on_the_results": {"notes": ["In 10²¹ V/m², Vzz comes out as +19.1 (asymmetry 0.73) at Np1, +22.6 (asymmetry 0.34) at Np2 and +16.9 (asymmetry 0.73) at Np3. That isn't given as a value, since the f shell may be partly filled, and this calculation can't be relied on for which of its orbitals are filled.", "By Löwdin's projections, S4's p orbital along the axis of Vzz holds 1.54 electrons, and the two across it 1.53 each on average; S5's p orbital along the axis of Vzz holds 1.55 electrons, and the two across it 1.53 each on average; S6's p orbital along the axis of Vzz holds 1.52 electrons, and the two across it 1.51 each on average. These counts move charge from anions to cations, so they compare only between sites with like neighbours, and to about 0.03 electron. In our tests an imbalance of under 0.2 electron followed the gradient poorly.", "Where the asymmetry is near 1, Vzz's sign and axis say little.", "The remaining notes are on the crystal's structure and ground state.", "The crystal's relaxation began in space group R3m with 14 atoms in the primitive cell, and didn't keep that symmetry.", "The magnetic order is undecided, since an order that lay near or below parallel spins in rougher runs has no final run on this structure."]}, "run_times": {"this_property": ["r²SCAN+rVV10 single point with electric field gradients, with its SCF unconverged, 2 runs (28 atoms, 48 k-points, spin-polarised): 19 to 25 min each on 16 vCPUs.", "r²SCAN+rVV10 single point with electric field gradients (28 atoms, 48 k-points, spin-polarised): 33 min on 32 vCPUs (Intel Xeon).", "r²SCAN+rVV10 single point, with its SCF unconverged (28 atoms, 48 k-points, spin-polarised): 28 min on 16 vCPUs (Intel Xeon).", "r²SCAN+rVV10 single point (28 atoms, 48 k-points, spin-polarised): 29 min on 32 vCPUs (Intel Xeon).", "Together these used 53 vCPU-hours."]}}